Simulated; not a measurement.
{"formula": "Y2Ir3Si", "space_group": "R-3m", "property": "relaxed structure and formation energy", "method": {"name": "r²SCAN", "program": "our DFT code", "known_error": "On alloys and other crystals with few anions or none in our tests, it missed measured formation enthalpies by 0.05 eV per atom and volumes by 1.5% on average. Its competing phases and elements may have used one too. Put on one zero, their energies agreed within 0.13 meV per atom in nine of ten, but about one magnetic run in fifty ended in another state."}, "notes": ["A learned potential took the relaxation's first steps, and DFT finished it. No distortion of lower symmetry was looked for, except any that an order of spins or orbitals brings, so the crystal may be unstable against one.", "The values with spin–orbit coupling rest on a further run, with no atom moved. All the others leave it out. In our tests on six compounds, our DFT code and VASP differed by 0.01 eV per atom on average in the coupling's effect on the formation energy.", "The hull is built from a list of measured and predicted phases of these elements, in the same method. Most of those were relaxed by a learned potential and then loosely by DFT, which in a few left the potential's cell as it was.", "In our tests the cohesive energies of 22 transition metals missed by 0.4 eV per atom on average, and a compound carries its elements' errors in proportion.", "The states at the Fermi level are averaged over about 0.1 eV.", "The formation energy is relative to hcp Y (ferromagnetic in r²SCAN, unlike the real metal; the moments lower that metal by about 40 meV per Y atom), fcc Ir and diamond Si."], "caution": "Some of these results are doubtful; see the notes after them.", "structure": {"cell": {"a": 5.536, "c": 11.758}, "sites": [["Y", "6c", 0, 0, 0.374], ["Ir", "9d", 0.5, 0, 0.5], ["Si", "3a", 0, 0, 0]], "relaxed_in": "r²SCAN", "before_relaxation": {"source": "a calculated one, made by putting other elements into a structure from the Materials Project or the Crystallography Open Database and relaxing it with the learned potential PET-OMat", "space_group": "R-3m", "cell": {"a": 5.554, "c": 11.85}, "sites": [["Y", "6c", 0, 0, 0.3732], ["Ir", "9d", 0.5, 0, 0.5], ["Si", "3a", 0, 0, 0]]}}, "values": {"formation_energy_eV_per_atom": -1.009, "energy_above_hull_meV_per_atom": 22, "cohesive_energy_eV_per_atom": 6.72, "band_gap_eV": 0.0, "states_at_fermi_level_per_eV_per_atom": 0.56, "unenhanced_sommerfeld_coefficient_mJ_per_K2_per_mol_of_atoms": 1.33, "density_g_per_cm3": 12.49, "volume_Å3_per_atom": 17.34, "magnetic_order": "none", "formation_energy_with_spin_orbit_eV_per_atom": -0.997, "band_gap_with_spin_orbit_eV": 0.0, "states_at_fermi_level_with_spin_orbit_per_eV_per_atom": 0.6, "dimensions_of_bonding": 3, "is_polar": false, "nearest_neighbours_Å": {"Ir–Si": 2.53, "Y–Ir": 2.91}, "neighbours": {"Y": "9 Ir (3 at 2.91 and 6 at 3.14 Å), 4 Y (1 at 2.96 and 3 at 3.34 Å) and 3 Si at 3.23 Å", "Ir": "2 Si at 2.53 Å, 4 Ir at 2.77 Å and 6 Y (2 at 2.91 and 4 at 3.14 Å)", "Si": "6 Ir at 2.53 Å and 6 Y at 3.23 Å [icosahedron]"}, "lowest_mixture_of_other_formulas": [{"formula": "Y3Ir3Si2", "space_group": "Pnma", "share_of_atoms": 0.444, "formation_energy_eV_per_atom": -1.108, "structure_is_from": "Alexandria"}, {"formula": "YIr2", "space_group": "Fd-3m", "share_of_atoms": 0.333, "formation_energy_eV_per_atom": -0.872, "structure_is_from": "the Materials Project"}, {"formula": "YIr2Si", "space_group": "I4_1/amd", "share_of_atoms": 0.222, "formation_energy_eV_per_atom": -1.115, "structure_is_by_analogy": true}], "energy_above_that_mixture_meV_per_atom": 22}, "notes_on_the_results": {"notes": ["Learned potentials relaxed some other structures of this formula and put them higher, and DFT didn't calculate them, so one may still be lower. The nearest is in space group P6_3/mmc, and is estimated to lie about 10 meV per atom higher.", "The relaxed crystal is itself among the listed phases, one from Alexandria.", "No lower state came from starting with parallel spins."]}, "run_times": {"relaxation_and_ground_state": ["The learned potential PET-MAD, first guess at the structure, which DFT may not use (6 atoms): 16 s on 4 vCPUs (AMD EPYC).", "Our DFT code, r²SCAN single point, 5 runs (6 atoms): from 7 s (7×7×7 k-mesh, light settings) to 12 s (10×10×10 k-mesh) on 4 vCPUs (AMD EPYC), summing to 47 s.", "Our DFT code, r²SCAN relaxation (6 atoms, 500 k-points, 5 steps): 16 s on 4 vCPUs (AMD EPYC).", "Our DFT code, r²SCAN relaxation (6 atoms, 10×10×10 k-mesh, 3 steps): 7 s on 16 vCPUs (AMD EPYC).", "Our DFT code, r²SCAN single point with band energies (6 atoms, 484 k-points, bands at 247 k-points): 17 s on 4 vCPUs (AMD EPYC).", "Our DFT code, r²SCAN single point with density of states (6 atoms, 243 k-points, 1,944-point k-mesh for the density of states): 12 s on 4 vCPUs (AMD EPYC).", "Our DFT code, r²SCAN+SOC single point with density of states (6 atoms, 243 k-points, 1,944-point k-mesh for the density of states): 14 s on 16 vCPUs (AMD EPYC).", "Together these used 13 vCPU-minutes."]}}